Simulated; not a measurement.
{"fragment": "CH3C(CH2)CH2", "formula": "C4H7", "face": "CsCl-type RuSi(110)", "about": "Part of a network of reactions for the thermal atomic layer deposition of RuSi on itself. The slab was cut from the crystal at rev-vdW-DF2's lattice (a = 2.931 Å), and is 6.3 Å thick, with its lowest 50% of atoms held and Ru and Si outermost. In rev-vdW-DF2 it had the lowest surface energy of 8 endings of 5 low-index faces that aren't polar, each in its smallest cell, at chemical potentials midway between those of the film's equilibria with its two neighbouring solids. In rev-vdW-DF2's tests of this slab with Cl, CO and an adatom, a finer k-mesh than the energies' moved an energy of adsorption by up to 0.03 eV (1.5%), a wider cell (where the site was the same) by 0.02 eV (1.1%), and more held layers by 0.04 eV (2.2%), where the percentages are of those energies' mean size. The film is taken to be this form of the crystal, though it may grow in another, or be amorphous.", "method": "Plane-wave PAW DFT. rev-vdW-DF2 made the structures and vibrations, from starts that learned potentials proposed, and r²SCAN+rVV10, optB88-vdW and RPBE are single points on those structures. optB88-vdW is close kin to rev-vdW-DF2, so their agreement shows little, and RPBE has no dispersion, so it binds large fragments too weakly. A star marks what is adsorbed. Each fragment is alone in its cell on a clean face, where a film that grows is crowded and rough. Energies are electronic, with no zero-point energy unless they say so. The slab is Ru32Si32, with its lowest 32 atoms held, in a cell of 0.97 nm² by 22.5 Å, with a dipole correction. Its k-mesh is 2×2 shifted for structures and 3×3 for energies, which are extrapolated from a Gaussian smearing of 0.2 eV. Each energy had a search for lower electronic states. rev-vdW-DF2's also tested for a magnet, and the other methods have spin only where it found one. Free molecules and solids were relaxed in rev-vdW-DF2 too, in cells and meshes of their own, and each method has one cutoff for them and the slab. Atoms count as bonded within 1.22 times the sum of their covalent radii plus 0.1 Å, and hollows of different stacking aren't told apart. Wavenumbers are with the slab held still, so by the reduced mass the stretch of a bond to one of its atoms is too low, by up to about half where that atom is much the lighter.", "search": "The learned potential PET-MAD relaxed 112 starts, which were made by docking it at random sites. It then tried 64 changes to the lowest. Another learned potential relaxed 144 more starts. DFT relaxed 4 of the proposed structures.", "known_errors": ["Against 9 binding energies of H, O and small molecules on Ru, Rh and Ir, derived from measurements, the mean absolute error was 0.33 eV (29% of the mean size) in rev-vdW-DF2, 0.49 (43%) in r²SCAN+rVV10, 0.33 (29%) in optB88-vdW and 0.29 (25%) in RPBE. In rev-vdW-DF2, all of them were too strong. RPBE's error is mostly that of NH₃ and two alkanes, which it binds too weakly or not at all. In rev-vdW-DF2, 7 differences between them of over 0.2 eV (0.61 on average) were 25% off, and 100% had the right sign. So rev-vdW-DF2 missed our pass mark (0.2 eV and 25%, with differences under 50% off and 85% right in sign). Trends between faces are barely tested. No measured case had a halogen, a precursor or a large ligand, or was on Mo or a compound.", "A random 75 early fragments were searched again, about three times as hard and from another seed. In rev-vdW-DF2 that found a state over 0.1 eV lower (3% of a mean formation energy) in 6 of them, by at most 0.8 eV. The larger ones among them had had about 50 to 65 starts on PET-MAD, where later ones have 112."], "formation_energy_eV": {"reaction": "4 CH4(g) → CH3C(CH2)CH2* + 4.5 H2(g)", "rev-vdW-DF2": 2.81, "r²SCAN+rVV10": 3.16, "optB88-vdW": 2.82, "RPBE": 4.32, "range": "1.51 eV, 46% of their mean size (0.35 eV without RPBE)", "signs": "agree"}, "in_rev-vdW-DF2": {"bonded": "C to 1 Ru (×2)", "bonds_to_the_slab_Å": {"C1–Ru(s)": [2.26], "C5–Ru(s)": [2.26]}, "own_bonds_Å": {"C1–C4": 1.43, "C4–C5": 1.43, "C4–C8": 1.5}, "bader_charge_e": -0.18, "bader_charges_e": {"C1": -0.15, "C4": -0.03, "C5": -0.15, "C8": 0.0}, "work_function_eV": {"clean": 5.14, "with_it": 4.39}, "d_band_centre_of_the_bonded_atoms_when_clean_eV": -1.33, "largest_move_of_a_slab_atom_Å": 0.14, "wavenumbers_cm-1": "47 93 131 183 235 300 335 414 417 544 717 745 826 859 937 971 976 1022 1026 1295 1308 1348 1409 1425 1449 1452 2919 2977 2995 2999 3011 3075 3077", "poses_and_their_eV_above_it_on_the_structures_mesh": [["C to 1 Ru (×2)", 0.0], ["C to 1 Ru; C to 1 Si", 0.41], ["C to 1 Si; C to 1 Ru (×2)", 0.54]], "structure_Å": "C1 0.00 0.00 2.22; H2 0.91 0.41 2.66; H3 -0.89 0.62 2.41; C4 -0.19 -1.41 2.38; C5 -1.46 -2.05 2.22; H6 -2.33 -1.41 2.41; H7 -1.55 -3.04 2.66; C8 0.95 -2.22 2.95; H9 1.94 -1.82 2.69; H10 0.90 -3.28 2.69; H11 0.84 -2.14 4.05; Ru(s) 0.31 0.05 -0.02; Ru(s) -1.39 -2.35 -0.02"}, "run_times": ["a search for a fragment's poses with the learned potential PET-MAD (75 atoms): 258 s on 16 vCPUs (AMD EPYC).", "relaxations with a learned potential, and not DFT (75 atoms): 15 s on one shared H100.", "rev-vdW-DF2 relaxation of a slab, 5 runs (64 to 75 atoms): 22 to 135 s each on 16 vCPUs (AMD EPYC).", "rev-vdW-DF2 single point on a slab, with a search for lower electronic states, 3 runs (64 to 75 atoms): 13 to 235 s each on 16 vCPUs (AMD EPYC, Intel Xeon).", "r²SCAN+rVV10 single point on a slab, with a search for lower electronic states, 2 runs (64 to 75 atoms): 57 to 99 s each on 16 vCPUs (AMD EPYC).", "optB88-vdW single point on a slab, with a search for lower electronic states, 2 runs (64 to 75 atoms): 25 to 43 s each on 16 vCPUs (AMD EPYC).", "RPBE single point on a slab, with a search for lower electronic states, 2 runs (64 to 75 atoms): 15 to 52 s each on 16 vCPUs (AMD EPYC).", "rev-vdW-DF2 force constants of an adsorbate by finite differences in the DFT code, 2 runs (75 atoms): 859 to 899 s each on 16 vCPUs (Intel Xeon)."]}